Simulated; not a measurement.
{"property": "hyperfine couplings of a paramagnetic defect, as ESR and ENDOR would see them", "host": "rutile SnO₂", "formula": "SnO2", "defect": "Ga on a site of Sn", "symbol": "Ga_Sn", "charge": 1, "spin_S": "1", "method": "Every coupling is calculated by DFT, and not measured, in the plane-wave PAW program VASP 6.6.1 (a patched build), with the tensors as in Szász, Hornos, Marsman and Gali (Phys. Rev. B 88, 075202). Each is under its method's name: the screened hybrid HSE06; DD-PBE0, an unscreened hybrid with a share of 1/ε∞ = 0.243 of exact exchange (with ε∞ from r²SCAN in our DFT code); the meta-GGA r²SCAN; or the GGA PBEsol. With less exact exchange a trapped carrier tends to spread further. The cell has 120 sites, on r²SCAN's lattice from our DFT code, with the Γ point alone, a cutoff of 405 eV and the PAW files Ga_d_GW, O and Sn_d_GW. The starting structure and the spin came from an earlier search over sites, shapes and spins, in r²SCAN and HSE06 in our DFT code. HSE06 relaxed it at that spin, aiming at forces under 0.05 eV/Å. Each method was then made self-consistent at that one structure and spin, from HSE06's orbitals. The contact term includes VASP's perturbative term for the core's polarisation at O, which VASP finds with a GGA's potential in every method. It leaves out the frozen core's polarisation at Ga and Sn. No zero-field splitting is given, since this method can't give one for spins on heavier atoms or on separate anions. The calculation is scalar-relativistic, with no spin–orbit coupling, and so has no g shift and no orbital term. It has no vibrations either. Nuclear spins, moments and abundances are from EasySpin's table, after Stone (IAEA INDC(NDS)-0658 and 0650).", "lab_check": "For nuclei other than transition-metal guests' own, the method passed its check against 73 measured couplings of 45 centres: HSE06's median error in a coupling's size was 7%, with 65 within 30%. DD-PBE0's was 7%, r²SCAN's 10% and PBEsol's 19%. HSE06's median error in 16 measured quadrupole couplings' sizes was 8%, and 58 of 71 centres had the point group of their source's model. Signs weren't checked, and many of the measured values were read from abstracts or from others' tables. Another 8 measured centres have no finished calculation.", "known_error": "In tests in HSE06 on a few centres, the largest coupling of the atom with the most spin changed by up to 7% in a cell twice as large (5 centres, in SiC, AlN, Si₃N₄ and HfO₂), by up to 3% with a higher cutoff and finer grids (9 centres), and by under 1% when relaxed further (10). In the first two of those tests, weaker couplings changed by up to 11% and 6%. All of those were at the Γ point. For five more centres in smaller cells of InGaZnO₄, In₂O₃ and ZnO, three of them at a mean-value point, the higher cutoff and finer grids changed none by over 4%. In narrower gaps the spin reaches further, and the errors are larger: for Se⁺ in Si, in PBEsol, 512 sites on a mesh changed the nearest Si's coupling by about 20%, and a weaker one by over a factor of two. Each PAW file was tested on a few small radicals or free ions, against all-electron X2C in PySCF in the same functional, with the coupling's operator by our own code. Each isotope below has VASP's error in a for the worst test with s-like spin, and for the worst with pure p or d spin, whose a comes from polarisation alone, where there was such a test. Those errors are percentages of the all-electron HSE06 value, and a positive one lies on the side away from zero. With p or d spin, much of r²SCAN's and PBEsol's difference from HSE06 in a is this error in the core's treatment, so b and the atoms' spins compare the functionals more fairly. The field gradients weren't tested in that way. Quadrupole couplings of B, Zn, Ga, Ge and In may be somewhat off. Searching 61 defects again, with three times the random moves, found a lower state at 7 of their 183 stable charges (4%).", "definitions": "Couplings are for H = S·A·I, with the state's whole spin S, and include the sign of the isotope's magnetic moment. The isotropic part a is the contact term. The axial part b is half of the dipolar principal value of largest size, so an axial tensor has a + 2b along its axis and a − b across it. At g = 2, 28.0 MHz splits a line by 1 mT. Vzz is the electric field gradient's principal value of largest size, and η is |Vxx − Vyy|/|Vzz|. In the methods other than HSE06, b and Vzz are from the principal values whose axes lie nearest to HSE06's. An atom's spin is the net spin, in electrons, of all the space that is nearer to it than to any other atom, so a vacancy's is shared among its neighbours. The parts by angular momentum are those within its PAW sphere, which misses much of a diffuse orbital and can take in some of a neighbour's. Places are in Å from the defect's middle. They and the axes are in the Cartesian frame of the primitive cell below. A small v is a vacancy.", "notes": ["In PBEsol a level is partly filled, or a filled one lies above an empty one, so there the state isn't a gapped ground state at this spin."], "structure_in_HSE06": {"in_words": "One Ga lies on a 6-fold site of Sn, with 6 O at 1.90 to 2.21 Å.", "atoms_as_element_x_y_z_spin": ["Ga 0.00 0.00 0.00 -0.01", "O 0.74 -0.73 1.59 0.00", "O 0.74 -0.73 -1.59 0.00", "O -1.60 -1.17 0.00 0.05", "O 1.15 1.61 0.00 0.05", "O -1.12 1.12 1.54 0.91", "O -1.12 1.12 -1.54 0.91"]}, "spin_on_all_atoms_by_element": {"HSE06": {"Ga": -0.01, "O": 2.04, "Sn": -0.03}, "DD-PBE0": {"Ga": -0.01, "O": 2.04, "Sn": -0.03}, "r²SCAN": {"Ga": -0.01, "O": 2.05, "Sn": -0.04}, "PBEsol": {"Ga": -0.01, "O": 2.06, "Sn": -0.05}}, "isotopes": {"⁶⁹Ga": {"I": "3/2", "γ/2π_MHz/T": 10.248, "Q_barn": 0.171, "natural_abundance_percent": 60.108, "tests_on_radicals": {"with s-like spin": {"all_electron_a_in_HSE06_MHz": 1783, "VASP's_error_percent": {"HSE06": -1, "r²SCAN": -3, "PBEsol": 0}}, "with pure p spin": {"all_electron_a_in_HSE06_MHz": -310, "VASP's_error_percent": {"HSE06": 22, "r²SCAN": 31, "PBEsol": 5}}, "VASP's_error_in_b_in_HSE06_percent": -2}}, "¹⁷O": {"I": "5/2", "γ/2π_MHz/T": -5.774, "Q_barn": -0.0256, "natural_abundance_percent": 0.038, "tests_on_radicals": {"with s-like spin": {"all_electron_a_in_HSE06_MHz": -275, "VASP's_error_percent": {"HSE06": 3, "r²SCAN": 15, "PBEsol": 6}}, "with pure p spin": {"all_electron_a_in_HSE06_MHz": -58.8, "VASP's_error_percent": {"HSE06": 5, "r²SCAN": 69, "PBEsol": 19}}, "VASP's_error_in_b_in_HSE06_percent": 2}}, "¹¹⁹Sn": {"I": "1/2", "γ/2π_MHz/T": -15.966, "natural_abundance_percent": 8.59, "tests_on_radicals": {"with s-like spin": {"all_electron_a_in_HSE06_MHz": -4108, "VASP's_error_percent": {"HSE06": -2, "r²SCAN": -3, "PBEsol": 4}}, "with pure p spin": {"all_electron_a_in_HSE06_MHz": -1134, "VASP's_error_percent": {"HSE06": -9, "r²SCAN": -22, "PBEsol": 8}}, "VASP's_error_in_b_in_HSE06_percent": 0}}}, "about_the_shells": "No symmetry was imposed on the runs. The approximate point group has those of the crystal's operations that keep the nearby atoms within 0.07 Å (0.2 Å in a flexible network, if its bonds match), and the main spins and their couplings within 15%, in HSE06 or on a mesh if one was run. Spins and tensors are averaged over it, since the supercell and its k-point often have less symmetry than the defect. Where they split like nuclei by more than that, the group found is too low. A shell is the nuclei of one element that lie about as far from the defect's middle and whose principal values match within about 5% of the largest, by symmetry or by chance. Its values are their mean, and its place, neighbours and axis are those of one of them. Only the defect's own atoms, those with the most spin and the most strongly coupled are given, and none that lies nearly as close to the defect's image in the next cell. The values are for one frozen structure, whose spin can be gathered on fewer atoms than ESR finds. A real centre that hops or tunnels between like distortions shows their average, and one on another of the host's sites may differ.", "approximate_point_group": "C2v", "shells": [{"nucleus": "⁶⁹Ga", "count": 1, "role": "the defect's own", "place_Å": "0.00 0.00 0.00", "from_the_nearest_atom_with_the_most_spin_Å": 2.21, "neighbours": "6 O at 1.90 to 2.21 Å", "spin_on_each_atom": {"HSE06": -0.013, "DD-PBE0": -0.012, "r²SCAN": -0.013, "PBEsol": -0.01}, "spin_in_its_sphere_in_HSE06": {"s": -0.003, "p": -0.008, "d": -0.003}, "isotropic_a_MHz": {"HSE06": -27.0, "DD-PBE0": -27.0, "r²SCAN": -28.6, "PBEsol": -31.8}, "axial_b_MHz": {"HSE06": 0.63, "DD-PBE0": 0.63, "r²SCAN": 0.56, "PBEsol": 0.34}, "principal_values_in_HSE06_MHz": [-28.2, -27.1, -25.8], "quadrupole_coupling_eQVzz/h_MHz": {"HSE06": 26.4, "DD-PBE0": 26.4, "r²SCAN": 24.1, "PBEsol": 21.2}, "η_in_HSE06": 0.2}, {"nucleus": "¹⁷O", "count": 2, "role": "the one with the most spin in HSE06", "place_Å": "-1.12 1.12 -1.54", "neighbours": "2 Sn at 2.19 Å and 1 Ga at 2.21 Å", "spin_on_each_atom": {"HSE06": 0.909, "DD-PBE0": 0.907, "r²SCAN": 0.787, "PBEsol": 0.566}, "spin_in_its_sphere_in_HSE06": {"s": 0.013, "p": 0.721}, "isotropic_a_MHz": {"HSE06": -25.9, "DD-PBE0": -25.8, "r²SCAN": -46.9, "PBEsol": -10.3}, "core's_part_of_a_in_HSE06_MHz": 57.3, "axial_b_MHz": {"HSE06": -66.3, "DD-PBE0": -66.3, "r²SCAN": -58.3, "PBEsol": -40.5}, "principal_values_in_HSE06_MHz": [-159, 40.6, 40.1], "axis_of_b_in_HSE06": "0.71 0.71 0.00", "quadrupole_coupling_eQVzz/h_MHz": {"HSE06": -13.5, "DD-PBE0": -13.5, "r²SCAN": -10.9, "PBEsol": -5.34}, "η_in_HSE06": 0.21}, {"nucleus": "¹¹⁹Sn", "count": 2, "place_Å": "-2.66 2.67 -1.59", "from_the_nearest_atom_with_the_most_spin_Å": 2.19, "neighbours": "6 O at 2.01 to 2.19 Å", "spin_on_each_atom": {"HSE06": -0.006, "DD-PBE0": -0.006, "r²SCAN": -0.007, "PBEsol": -0.006}, "spin_in_its_sphere_in_HSE06": {"s": -0.003, "p": -0.006, "d": -0.002, "f": 0.001}, "isotropic_a_MHz": {"HSE06": 57.5, "DD-PBE0": 57.5, "r²SCAN": 63.7, "PBEsol": 75.5}, "axial_b_MHz": {"HSE06": 2.44, "DD-PBE0": 2.41, "r²SCAN": 2.39, "PBEsol": 1.79}, "principal_values_in_HSE06_MHz": [62.4, 56.0, 54.2], "axis_of_b_in_HSE06": "0.71 -0.71 -0.02"}, {"nucleus": "¹¹⁹Sn", "count": 2, "place_Å": "-0.12 0.13 3.23", "from_the_nearest_atom_with_the_most_spin_Å": 2.19, "neighbours": "6 O at 2.02 to 2.19 Å", "spin_on_each_atom": {"HSE06": -0.006, "DD-PBE0": -0.006, "r²SCAN": -0.007, "PBEsol": -0.006}, "spin_in_its_sphere_in_HSE06": {"s": -0.003, "p": -0.006, "d": -0.003, "f": 0.001}, "isotropic_a_MHz": {"HSE06": 55.9, "DD-PBE0": 55.9, "r²SCAN": 62.0, "PBEsol": 81.7}, "axial_b_MHz": {"HSE06": 3.04, "DD-PBE0": 3.0, "r²SCAN": 3.01, "PBEsol": 2.36}, "principal_values_in_HSE06_MHz": [61.9, 54.3, 51.4], "axis_of_b_in_HSE06": "0.55 -0.55 0.63"}, {"nucleus": "¹¹⁹Sn", "count": 4, "place_Å": "-2.54 -2.16 -1.58", "from_the_nearest_atom_with_the_most_spin_Å": 3.57, "neighbours": "6 O at 2.05 to 2.09 Å", "spin_on_each_atom": {"HSE06": -0.001, "DD-PBE0": -0.001, "r²SCAN": -0.001, "PBEsol": -0.001}, "isotropic_a_MHz": {"HSE06": 10.5, "DD-PBE0": 10.4, "r²SCAN": 19.3, "PBEsol": 22.5}, "axial_b_MHz": {"HSE06": -0.59, "DD-PBE0": -0.6, "r²SCAN": -0.54, "PBEsol": -0.47}, "principal_values_in_HSE06_MHz": [11.3, 11.0, 9.35], "axis_of_b_in_HSE06": "0.46 0.76 0.46"}, {"nucleus": "¹⁷O", "count": 2, "place_Å": "-1.60 -1.17 0.00", "from_the_nearest_atom_with_the_most_spin_Å": 2.8, "neighbours": "1 Ga at 1.98 Å and 2 Sn at 2.09 Å", "spin_on_each_atom": {"HSE06": 0.047, "DD-PBE0": 0.048, "r²SCAN": 0.08, "PBEsol": 0.093}, "spin_in_its_sphere_in_HSE06": {"s": 0.001, "p": 0.043}, "isotropic_a_MHz": {"HSE06": -3.3, "DD-PBE0": -3.22, "r²SCAN": -4.89, "PBEsol": -1.06}, "core's_part_of_a_in_HSE06_MHz": 3.58, "axial_b_MHz": {"HSE06": -2.91, "DD-PBE0": -2.94, "r²SCAN": -4.91, "PBEsol": -5.3}, "principal_values_in_HSE06_MHz": [-9.11, -2.14, 1.35], "axis_of_b_in_HSE06": "-0.18 0.98 0.00", "quadrupole_coupling_eQVzz/h_MHz": {"HSE06": 6.37, "DD-PBE0": 6.35, "r²SCAN": 5.54, "PBEsol": 5.32}, "η_in_HSE06": 0.15}, {"nucleus": "¹¹⁹Sn", "count": 4, "place_Å": "-2.58 -2.18 4.80", "from_the_nearest_atom_with_the_most_spin_Å": 4.86, "neighbours": "6 O at 2.05 to 2.09 Å", "spin_on_each_atom": {"HSE06": 0.0, "DD-PBE0": 0.0, "r²SCAN": 0.0, "PBEsol": -0.001}, "isotropic_a_MHz": {"HSE06": 6.52, "DD-PBE0": 6.5, "r²SCAN": 11.1, "PBEsol": 13.9}, "axial_b_MHz": {"HSE06": -0.34, "DD-PBE0": -0.34, "r²SCAN": -0.24, "PBEsol": -0.1}, "principal_values_in_HSE06_MHz": [6.91, 6.82, 5.84], "axis_of_b_in_HSE06": "-0.45 -0.58 0.68"}, {"nucleus": "¹¹⁹Sn", "count": 2, "place_Å": "2.19 -2.20 -1.60", "from_the_nearest_atom_with_the_most_spin_Å": 4.68, "neighbours": "6 O at 2.06 to 2.07 Å", "spin_on_each_atom": {"HSE06": 0.0, "DD-PBE0": 0.0, "r²SCAN": -0.001, "PBEsol": -0.001}, "isotropic_a_MHz": {"HSE06": 6.41, "DD-PBE0": 6.42, "r²SCAN": 10.0, "PBEsol": 15.5}, "axial_b_MHz": {"HSE06": 0.15, "DD-PBE0": 0.15, "r²SCAN": 0.2, "PBEsol": 0.2}, "principal_values_in_HSE06_MHz": [6.7, 6.31, 6.21], "axis_of_b_in_HSE06": "0.68 -0.68 0.25"}], "agreement_between_methods": {"about": "Each is against HSE06. The overlap is 1 − Σ|s − s′|/Σ(|s| + |s′|) over all atoms, and is 1 where their spins are the same. The counts and the mean are over the shells above that have a principal value of 5 MHz or more in HSE06, and the mean is of the changes' sizes, in the principal value whose axis lies nearest to that of HSE06's largest. DD-PBE0 has nearly HSE06's share of exact exchange in this host, so their agreement is little test.", "DD-PBE0": {"overlap_of_the_atoms'_spins": 1.0, "shells_with_the_same_sign_of_a": "8 of 8", "same_strongest_shell": true, "mean_change_in_the_largest_principal_value_percent": 0}, "r²SCAN": {"overlap_of_the_atoms'_spins": 0.88, "shells_with_the_same_sign_of_a": "8 of 8", "same_strongest_shell": true, "mean_change_in_the_largest_principal_value_percent": 36}, "PBEsol": {"overlap_of_the_atoms'_spins": 0.67, "shells_with_the_same_sign_of_a": "8 of 8", "same_strongest_shell": true, "mean_change_in_the_largest_principal_value_percent": 62}}, "host_crystal": {"space_group": "P4_2/mnm", "primitive_cell_Å": ["0.0000 0.0000 3.2007", "4.7596 0.0000 0.0000", "0.0000 4.7596 0.0000"], "supercell_matrix": [[-2, 2, -1], [2, -1, -2], [-2, -2, 1]], "nearest_image_Å": 12.4}, "run_times": ["a rough start in PBEsol or PBEsol+U, an HSE06 relaxation, and the couplings in HSE06 and then in the three other methods, in VASP (120 atoms): 4,207 s on 16 vCPUs (AMD EPYC)."]}